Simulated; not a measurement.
{"formula": "FeNpBr6", "space_group": "P-31m", "property": "band gap", "method": {"name": "HSE06, without phonons or spin–orbit coupling", "program": "dft", "known_error": "We have no test on such magnets, and in our tests on four magnetic dioxides of actinides HSE06 missed the measured gap by 0.3 eV on average."}, "notes": ["Whether the gap is direct is judged in the zone of the magnetic cell, which is twice as large as the crystal's primitive cell and folds its bands.", "Excitations within a partly filled d shell can absorb light far below this gap.", "Spin–orbit coupling, which is left out, splits a partly filled f shell, and may change this gap markedly.", "The remaining notes are on the crystal's structure and ground state.", "A partly filled 5f shell has several states in r²SCAN, and a calculation can end in one that is up to 0.1 eV per atom above the lowest, with another gap and another ranking of the magnetic orders.", "The ground state's moments on neptunium are the spins alone, without the orbital moments that spin–orbit coupling brings. The real moments on neptunium, and their order, may be quite different, or they may vanish.", "r²SCAN puts the filled 5f levels of neptunium too high and the empty ones too low, so the real gap may be much wider than r²SCAN's, as it was by 1.5 to 2 eV in our tests of three dioxides.", "r²SCAN+U+rVV10 can choose the wrong magnetic order, or give one to a crystal that really has none."], "values": {"band_gap_eV": 2.72, "gap_type": "indirect", "least_direct_gap_eV": 2.77, "band_gap_with_spin_orbit_eV": null, "sizes_of_the_largest_moments_within_atomic_spheres_μB": {"Fe": 3.67, "Np": 3.01}}, "structure": {"cell": {"a": 6.672, "c": 6.571}, "sites": [["Fe", "1a", 0, 0, 0], ["Np", "1b", 0, 0, 0.5], ["Br", "6k", 0.321, 0, 0.2338]], "relaxed_in": "r²SCAN+U+rVV10 (U = 2.5 eV on Fe)", "starting_structure": "a calculated one from the Alexandria database"}, "ground_state": {"method": "r²SCAN+U+rVV10", "program": "dft", "energy_above_hull_meV_per_atom": 0, "band_gap_eV": 1.52, "band_gap_with_spin_orbit_eV": 1.48, "magnetic_order": "antiferromagnetic"}, "notes_on_the_results": {"notes": ["HSE06 with spin–orbit coupling isn't set up here for magnets. The change that the coupling makes in r²SCAN+U+rVV10 would leave a gap of 2.68 eV, but what it does to this partly filled shell there needn't hold in HSE06.", "The remaining notes are on the crystal's structure and ground state.", "The crystal's relaxation began in space group C2/m with 8 atoms in the primitive cell, and ended within 0.03 Å of the higher symmetry of space group P-31m."]}, "run_times": {"this_property": ["HSE06 single point with band energies, 2 runs (16 atoms, 18 k-points, bands at 6 k-points, spin-polarised): 6.5 to 8.9 min each on 32 vCPUs.", "PBEsol+U single point, 2 runs (16 atoms, 9 k-points, spin-polarised): 16 to 17 s each on 4 vCPUs.", "PBEsol+U single point (16 atoms, 9 k-points, spin-polarised): 55 s on 16 vCPUs (Intel Xeon).", "PBEsol+U search for the lowest filling of the orbitals (16 atoms, 9 k-points, spin-polarised, light settings): 2.1 min on 4 vCPUs (AMD EPYC).", "Together these used 8.6 vCPU-hours."]}}